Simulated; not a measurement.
{"formula": "Sc2CrSbO8", "space_group": "Cmmm", "property": "magnetic ground state among collinear orders", "method": {"name": "r²SCAN+U (U = 1 eV on Cr)", "program": "dft", "known_error": "On oxides and halides with a U in our tests, it told rightly whether a magnet has a net moment or is an antiferromagnet in 158 of 184, missed measured ordered moments by 0.3 μB on average, and gave an order to 10 of 11 that really have none. Its competing phases and elements may have used one too. Put on one zero, their energies agreed within 0.13 meV per atom in nine of ten, but about one magnetic run in fifty ended in another state."}, "notes": ["The moments are spins alone, and a site's is that within a sphere whose radius is about 0.4 of its atom's shortest bond.", "A label such as O1 counts that element's sites, in the structure's order.", "The values with spin–orbit coupling rest on a further run, with no atom moved and the spins started along c. All the others leave it out."], "caution": "Some of these results are doubtful; see the notes after them.", "structure": {"cell": {"a": 6.514, "b": 6.727, "c": 6.159}, "sites": [["Sc", "4k", 0, 0, 0.2486], ["Cr", "2b", 0.5, 0, 0], ["Sb", "2c", 0.5, 0, 0.5], ["O", "4g", 0.2269, 0, 0], ["O", "4h", 0.2017, 0, 0.5], ["O", "8n", 0, 0.3141, 0.2423]], "relaxed_in": "r²SCAN+U (U = 1 eV on Cr)", "starting_structure": "a calculated one from the Alexandria database"}, "values": {"magnetic_order": "ferromagnetic", "kind_of_order_is_decided_in_this_method": false, "net_moment_μB_per_formula_unit": 1.0, "magnetisation_T": 0.086, "site_moments_μB": {"Cr": 1.06, "O1": -0.12}, "with_spin_orbit": {"sizes_of_spin_moments_μB": {"Cr": 1.06}, "net_spin_moment_μB_per_formula_unit": 1.0}, "without_it_on_the_same_k_points": {"sizes_of_spin_moments_μB": {"Cr": 1.06}, "net_spin_moment_μB_per_formula_unit": 1.0}, "list_of_orders": [{"order": "spins opposed in none of the Cr–Cr pairs at 4.68 Å and all at 6.16 Å", "energy_meV_per_magnetic_atom": -0.3}, {"order": "spins opposed in half of the Cr–Cr pairs at 4.68 Å and all at 6.16 Å", "energy_meV_per_magnetic_atom": -0.2}, {"order": "parallel spins", "energy_meV_per_magnetic_atom": 0}, {"order": "spins opposed in half of the Cr–Cr pairs at 4.68 Å and none at 6.16 Å", "energy_meV_per_magnetic_atom": 0.7}, {"order": "spins opposed in all of the Cr–Cr pairs at 4.68 Å and all at 6.16 Å", "energy_meV_per_magnetic_atom": 0.9}]}, "ground_state": {"method": "r²SCAN+U", "program": "dft", "energy_above_hull_meV_per_atom": 99}, "notes_on_the_results": {"notes": ["By their coarse meshes of k-points, the list's energies can be several meV off.", "The magnetic order is undecided, since the lowest states are too close to rank with confidence. One of them has opposed spins and no net moment, and the values are for another.", "No state is clearly lower than this one, of those found from 11 collinear starts. The list's distances and energies, per Cr, are from rougher runs with fewer k-points, on the structure relaxed from parallel spins. With the full k-points, and relaxed only where that promised a gain, the best other state lies 0.3 meV per Cr lower. That is so slight that parallel spins are shown by convention. The gap depends on the order: in r²SCAN+U and on the same k-points, another state, with opposed spins and no net moment, has a gap that is 0.09 eV wider. In the rougher runs, an opposed order at +0.9 meV per Cr has a gap in r²SCAN+U that is 0.25 eV wider than parallel spins'. The list leaves out further states, from +1.2 up.", "The electrons with a U may settle in several states, and this is the lowest that a search found in this cell.", "In our tests on oxides of tetravalent or pentavalent Cr, so narrow a gap in r²SCAN with a U was typically a quarter of HSE06's. So it may be several times too narrow, though the only one that we could set against measurement was too wide."]}}